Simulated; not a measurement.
{"material": "amorphous SiO₂/largely crystalline HfO₂ with an oxide layer of Sr, at 10.9×10¹⁴ cations/cm²", "family": "thinner and thicker dipole layers between amorphous silica and largely crystalline hafnia", "design": {"dopant": "Sr", "codopant": null, "share": 50, "cations": 12}, "added_cations_1e14_per_cm2": {"Sr": 10.88}, "method": "Learned potentials made this structure. NEP89 quenched the two films, and PET-MAD relaxed them, and then, with every mass set to 25 u, melted the middle of the stack at 5000 K, held it at 3200 K for 4.5 ps, cooled it to 1400 K in 9 ps and then to 100 K, and relaxed it. r²SCAN at 500 eV (PAW, Γ point, dipole correction) then relaxed it for up to 12 steps, towards 0.12 eV/Å. Atoms tagged 0 stayed where the potentials put them, and those tagged 2 moved as one body. The undoped stacks' and crystalline oxides' values were calculated beforehand in the DFT code, with the same PAW files. A threshold shift is the vacuum step of a blank, which is the same stack with a layer of HfO₂, less this stack's. The blank's layer has as many cations as this one. What HSE06 adds to the blank is taken from a blank with eight. No cell was tested for whether bonds still join the silica to the hafnia.", "check_against_measurements": "At this dose the method failed its check. With La, Al and Y, mean shifts from the blank were 0.37 V off, where predicting no shift gives 0.29, though the three came out in the measured order. From the stack with no layer, which wasn't the check's zero, they were 0.20 V off. The measured values were interpolated or scaled from other doses, and the other elements and quantities are unchecked at this one. Measured with Sr alone, in other stacks: the most negative of five caps of unknown dose (Kirsch et al., Applied Physics Letters, 2008), whose shifts were 0.25 to 0.6 V in size (Sivasubramani et al., VLSI Symposium 2007).", "limits": "There is no silicon channel, gate metal or fixed charge, and the layer was put at the interface by hand. The potentials have no explicit long-range electrostatics. PET-MAD's energies favour large dipoles more than r²SCAN's do, so it probably exaggerates differences between layers. The slab's free faces can set its gap. The melt's height is fixed by an assumed volume for each oxide, which the added thickness mostly repeats.", "note": "This is one small glass. Its step scatters from glass to glass by 0.6 to 1.2 V, depending on the layer, so only the mean of many is a prediction. A state's shares are as the DFT code divides it among the atoms, and another division would give other shares.", "zero_of_the_shifts": "The blank only adds HfO₂ to HfO₂, which should shift nothing, yet its vacuum step lies 0.41 ± 0.05 V from that of the stack with no layer, for an unknown cause. So the zero of these shifts is unsure by about that much, and those from the blank were mostly more negative than the measured ones.", "threshold_shift_of_all_cells_V": {"mean": -1.608, "standard_error": 0.092, "cells": 128, "mean_from_the_stack_with_no_layer": -1.198}, "r2SCAN": {"vacuum_step_hafnia_less_silica_eV": 0.24, "slab_gap_eV": 3.348, "highest_filled_state_shares": {"O": 0.95, "Si": 0.01, "Hf": 0.0, "Sr": 0.03}, "lowest_empty_state_shares": {"O": 0.66, "Si": 0.29, "Hf": 0.0, "Sr": 0.05}, "threshold_shift_V": -2.171, "largest_force_left_eV_per_angstrom": 0.159, "dopants": {"Sr": {"effective_coordination_number": 4.95, "oxygen_bond_angstrom": 2.498, "share_of_its_oxygens_on_Si": 0.51, "share_of_its_oxygens_on_Hf": 0.56}}, "Si_O_Si_bridges": 39, "oxygens_on_one_Si": 18, "O_O_bonds": 0}, "structure_from_the_learned_potentials": {"cell_angstrom": [10.5, 10.5, 30.0], "elements": "O O O Si O Si O Si O O O Si Si O Si O Si O O Si O O O Si Si O O O Si Si O Si O Si O Si O Si O Si O O Si O Si O O O O Si O O O O O O O O O O Si O Si O Si O O O O O Si O O O O O Hf O Hf Hf Hf Hf O O O O Hf O O Hf O O Hf O O Hf O O Hf O O O Hf O O O O Hf O Hf Hf O O O Hf O Hf O Hf O Hf O O Hf O O O O O O O O O O Hf Hf O Hf O Hf O O Hf O O Sr O Sr Sr O O O Sr O Sr Sr Sr Sr O Sr O O Sr Sr O Sr O O", "tags": "000101100101110000010110110111000110101010011011010010101100001101010001111121112211212122222212221121112121221222111212111222212112112122122112111111111111111111111111", "positions_angstrom": [[5.747, 2.725, 7.469], [1.735, 3.892, 5.5], [0.318, 4.396, 7.647], [6.233, 3.018, 9.019], [6.294, 5.914, 7.329], [8.032, 3.04, 13.59], [1.677, 4.06, 9.96], [0.259, 4.372, 6.02], [9.318, 0.576, 5.239], [6.18, 1.491, 16.227], [5.131, 6.697, 5.233], [9.74, 9.66, 10.602], [0.594, 5.0, 9.153], [0.445, 2.421, 16.026], [8.843, 1.992, 5.899], [10.344, 5.91, 5.616], [7.461, 5.685, 8.431], [9.013, 8.357, 5.879], [1.593, 8.544, 7.603], [6.656, 8.749, 13.398], [6.5, 4.325, 5.278], [5.688, 8.918, 9.572], [0.23, 7.721, 13.553], [5.953, 2.95, 5.88], [1.556, 8.022, 9.114], [6.402, 8.024, 11.911], [3.918, 0.04, 8.466], [9.771, 5.22, 9.979], [6.89, 8.145, 10.374], [4.278, 8.982, 8.804], [9.634, 3.344, 5.409], [9.035, 6.769, 6.081], [1.346, 0.962, 8.271], [1.961, 3.956, 11.681], [6.451, 2.651, 13.65], [6.416, 5.857, 5.7], [0.384, 8.674, 9.974], [2.049, 9.017, 6.12], [6.843, 1.853, 9.91], [10.226, 0.905, 8.302], [7.03, 6.641, 9.718], [4.352, 7.884, 7.572], [3.193, 3.701, 6.228], [1.486, 6.414, 9.027], [5.651, 6.806, 15.794], [0.735, 9.336, 5.263], [3.059, 8.359, 9.738], [2.759, 2.594, 11.986], [9.304, 1.963, 7.468], [9.882, 9.088, 13.622], [8.743, 6.346, 7.653], [9.842, 10.011, 7.575], [0.52, 3.928, 12.399], [4.4, 3.028, 5.315], [8.081, 4.342, 12.62], [3.531, 5.275, 6.71], [5.058, 3.726, 9.837], [9.811, 0.654, 9.863], [7.236, 1.981, 5.564], [2.794, 10.474, 6.228], [9.833, 9.723, 5.975], [7.792, 6.409, 5.125], [9.573, 3.192, 16.408], [8.271, 8.711, 13.566], [3.943, 6.858, 6.336], [8.304, 8.944, 10.324], [7.516, 4.09, 8.748], [10.112, 9.881, 12.14], [2.828, 7.73, 5.522], [3.059, 2.506, 7.351], [2.815, 0.906, 7.58], [5.865, 10.162, 13.515], [9.289, 2.544, 21.054], [3.57, 8.179, 19.132], [2.036, 8.154, 21.238], [9.358, 5.336, 20.386], [0.424, 5.55, 24.444], [8.574, 3.485, 15.139], [7.462, 6.539, 20.696], [0.309, 6.62, 20.819], [2.175, 8.214, 23.34], [7.423, 5.55, 24.444], [10.365, 10.482, 19.898], [2.07, 6.915, 16.514], [7.425, 6.803, 22.861], [4.17, 5.346, 19.035], [9.173, 8.214, 23.342], [0.4, 7.549, 19.047], [7.422, 4.079, 23.057], [5.671, 2.963, 23.346], [0.423, 9.329, 23.057], [9.172, 4.402, 24.872], [7.425, 0.298, 24.45], [7.421, 1.552, 22.869], [7.105, 2.482, 19.342], [0.424, 0.297, 24.451], [5.678, 9.651, 24.872], [2.174, 4.4, 24.874], [4.837, 0.206, 15.284], [5.66, 5.535, 21.089], [7.426, 9.331, 23.053], [5.388, 0.135, 20.043], [1.462, 9.244, 19.581], [7.287, 10.1, 18.348], [5.668, 1.595, 24.823], [4.439, 5.896, 15.26], [2.172, 6.843, 24.812], [3.133, 8.438, 16.964], [5.673, 6.845, 24.814], [3.922, 5.55, 24.442], [5.669, 8.807, 18.962], [3.92, 4.077, 23.054], [9.171, 9.649, 24.875], [9.175, 1.593, 24.823], [0.678, 1.76, 20.642], [9.085, 7.884, 21.273], [4.022, 1.499, 20.732], [2.171, 1.59, 24.825], [6.103, 1.185, 18.135], [5.671, 4.404, 24.868], [5.615, 4.085, 19.684], [5.652, 8.041, 20.988], [7.344, 4.979, 19.125], [2.171, 2.96, 23.349], [0.423, 6.802, 22.859], [3.924, 6.803, 22.859], [2.176, 9.648, 24.87], [0.517, 2.917, 19.079], [9.176, 6.843, 24.816], [9.792, 4.537, 17.349], [2.044, 5.658, 20.556], [0.423, 1.55, 22.867], [5.413, 2.864, 21.28], [2.337, 2.712, 21.28], [9.171, 2.962, 23.348], [3.838, 6.629, 20.622], [3.92, 1.551, 22.867], [5.676, 8.214, 23.34], [1.635, 9.716, 17.61], [3.926, 0.297, 24.45], [3.928, 9.33, 23.056], [6.068, 7.83, 14.572], [8.917, 3.528, 19.242], [0.423, 4.077, 23.057], [4.421, 2.446, 18.839], [3.862, 5.653, 9.915], [8.777, 2.261, 17.506], [9.651, 0.055, 17.091], [5.677, 3.789, 15.499], [5.206, 7.769, 17.082], [2.39, 0.547, 19.952], [10.238, 10.075, 14.814], [1.805, 5.172, 18.132], [3.565, 1.602, 15.157], [2.443, 1.52, 17.381], [7.952, 0.227, 20.812], [5.129, 1.985, 11.792], [8.706, 6.616, 17.42], [6.892, 5.88, 16.188], [2.579, 6.92, 14.054], [8.989, 1.902, 13.0], [2.754, 5.357, 11.993], [8.954, 2.953, 10.787], [0.828, 1.698, 13.67], [3.489, 9.136, 15.149], [9.643, 5.966, 12.291], [7.293, 7.627, 19.066], [4.582, 10.296, 17.428]]}, "structure_after_r2SCAN": {"cell_angstrom": [10.5, 10.5, 30.0], "elements": "O O O Si O Si O Si O O O Si Si O Si O Si O O Si O O O Si Si O O O Si Si O Si O Si O Si O Si O Si O O Si O Si O O O O Si O O O O O O O O O O Si O Si O Si O O O O O Si O O O O O Hf O Hf Hf Hf Hf O O O O Hf O O Hf O O Hf O O Hf O O Hf O O O Hf O O O O Hf O Hf Hf O O O Hf O Hf O Hf O Hf O O Hf O O O O O O O O O O Hf Hf O Hf O Hf O O Hf O O Sr O Sr Sr O O O Sr O Sr Sr Sr Sr O Sr O O Sr Sr O Sr O O", "tags": "000101100101110000010110110111000110101010011011010010101100001101010001111121112211212122222212221121112121221222111212111222212112112122122112111111111111111111111111", "positions_angstrom": [[5.747, 2.725, 7.469], [1.735, 3.892, 5.5], [0.318, 4.396, 7.647], [6.21, 3.018, 9.018], [6.294, 5.914, 7.329], [7.762, 2.996, 13.268], [1.321, 3.891, 9.943], [0.259, 4.372, 6.02], [9.318, 0.576, 5.239], [5.219, 0.992, 15.848], [5.131, 6.697, 5.233], [9.699, 9.633, 10.591], [0.49, 5.041, 9.15], [0.149, 2.602, 15.821], [8.843, 1.992, 5.899], [10.344, 5.91, 5.616], [7.461, 5.685, 8.431], [9.013, 8.357, 5.879], [1.593, 8.544, 7.603], [6.276, 8.832, 13.284], [6.5, 4.325, 5.278], [5.663, 8.916, 9.569], [-0.468, 7.665, 13.648], [5.953, 2.95, 5.88], [1.546, 7.999, 9.117], [6.415, 7.929, 11.876], [3.918, 0.04, 8.466], [9.644, 5.367, 9.914], [6.869, 8.136, 10.341], [4.258, 8.984, 8.798], [9.634, 3.344, 5.409], [9.035, 6.769, 6.081], [1.346, 0.962, 8.271], [1.824, 3.925, 11.571], [6.237, 2.542, 13.516], [6.416, 5.857, 5.7], [0.392, 8.683, 9.989], [2.049, 9.017, 6.12], [6.806, 1.82, 9.858], [10.226, 0.905, 8.302], [6.962, 6.626, 9.698], [4.352, 7.884, 7.572], [3.193, 3.701, 6.228], [1.492, 6.385, 9.06], [5.223, 6.594, 15.366], [0.735, 9.336, 5.263], [3.048, 8.358, 9.729], [2.483, 2.505, 11.902], [9.304, 1.963, 7.468], [9.485, 9.168, 13.661], [8.743, 6.346, 7.653], [9.842, 10.011, 7.575], [0.507, 4.221, 12.492], [4.4, 3.028, 5.315], [7.725, 4.208, 12.187], [3.531, 5.275, 6.71], [5.002, 3.715, 9.784], [9.804, 0.623, 9.853], [7.236, 1.981, 5.564], [2.794, 10.474, 6.228], [9.833, 9.723, 5.975], [7.792, 6.409, 5.125], [9.128, 3.053, 16.087], [7.804, 9.181, 13.693], [3.943, 6.858, 6.336], [8.282, 8.907, 10.235], [7.516, 4.09, 8.748], [9.916, 9.828, 12.153], [2.828, 7.73, 5.522], [3.059, 2.506, 7.351], [2.815, 0.906, 7.58], [5.214, 10.043, 13.106], [8.438, 1.822, 20.633], [2.822, 7.471, 18.76], [1.228, 7.388, 20.844], [8.516, 4.587, 20.088], [-0.403, 4.795, 24.055], [8.35, 3.601, 14.743], [6.673, 5.827, 20.322], [-0.462, 5.835, 20.445], [1.348, 7.46, 22.95], [6.596, 4.796, 24.055], [9.491, 9.739, 19.458], [1.519, 6.115, 16.179], [6.598, 6.048, 22.471], [3.434, 4.667, 18.635], [8.346, 7.459, 22.953], [-0.373, 6.802, 18.703], [6.595, 3.324, 22.667], [4.844, 2.208, 22.957], [-0.404, 8.574, 22.667], [8.345, 3.648, 24.482], [6.598, -0.456, 24.061], [6.594, 0.797, 22.479], [6.326, 1.813, 18.746], [-0.404, -0.457, 24.061], [4.851, 8.896, 24.482], [1.346, 3.646, 24.484], [3.978, -0.422, 14.888], [4.852, 4.802, 20.735], [6.599, 8.577, 22.664], [4.532, -0.558, 19.648], [0.626, 8.51, 19.197], [6.405, 9.494, 17.892], [4.841, 0.84, 24.433], [4.217, 5.57, 14.666], [1.345, 6.088, 24.422], [2.415, 7.745, 16.627], [4.846, 6.091, 24.424], [3.095, 4.796, 24.053], [4.902, 8.114, 18.639], [3.093, 3.322, 22.664], [8.344, 8.895, 24.485], [8.348, 0.838, 24.433], [-0.185, 0.995, 20.253], [8.299, 7.126, 20.894], [3.151, 0.802, 20.363], [1.344, 0.836, 24.435], [5.103, 0.53, 17.73], [4.844, 3.65, 24.479], [4.816, 3.385, 19.329], [4.844, 7.313, 20.627], [6.505, 4.316, 18.72], [1.344, 2.205, 22.96], [-0.404, 6.047, 22.469], [3.097, 6.048, 22.469], [1.349, 8.894, 24.48], [-0.367, 2.049, 18.625], [8.349, 6.089, 24.427], [9.111, 4.194, 17.274], [1.267, 4.889, 20.153], [-0.404, 0.796, 22.478], [4.641, 2.093, 20.877], [1.473, 1.981, 20.879], [8.344, 2.208, 22.958], [3.036, 5.913, 20.242], [3.093, 0.797, 22.477], [4.849, 7.46, 22.95], [0.838, 8.916, 17.248], [3.098, -0.457, 24.06], [3.101, 8.576, 22.666], [5.588, 7.975, 14.478], [8.124, 2.912, 18.839], [-0.404, 3.323, 22.667], [3.518, 1.774, 18.499], [4.134, 5.788, 9.989], [8.119, 1.98, 16.809], [8.627, -0.326, 16.84], [5.66, 3.552, 15.505], [4.536, 7.202, 16.749], [1.541, -0.206, 19.611], [9.964, 10.171, 14.805], [1.162, 4.307, 17.702], [2.578, 0.811, 14.724], [1.53, 0.764, 16.96], [7.081, -0.46, 20.43], [4.894, 1.874, 11.706], [8.278, 6.386, 17.155], [6.603, 5.85, 15.673], [1.992, 6.205, 13.818], [8.797, 1.898, 12.725], [2.8, 5.218, 11.697], [8.948, 2.94, 10.576], [0.612, 1.683, 13.53], [2.8, 8.388, 14.774], [9.205, 5.926, 12.268], [6.565, 7.01, 18.751], [3.661, 9.682, 16.99]]}, "run_times": ["melt and quench of 2 cells with the learned potential PET-MAD, 64 runs (168 atoms): 3,206 to 5,577 s each on 4 vCPUs (AMD EPYC, Intel Xeon).", "r²SCAN relaxation, 128 runs (168 atoms): 98 to 1,326 s each on 16 vCPUs (AMD EPYC, Intel Xeon).", "HSE06 single point, 4 runs (168 atoms): 426 to 1,154 s each on 16 vCPUs (AMD EPYC, Intel Xeon)."]}